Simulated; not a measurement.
{"formula": "La2NiRu2", "space_group": "Immm", "property": "Bader charges", "method": {"name": "r²SCAN, with Bader's analysis of the density", "program": "our DFT code", "known_error": "In our tests on over 100 crystals, our DFT code's and VASP's mean charges of an element differed by 0.01 e in the median, and by about 0.3 e at most, in perchlorates, where our DFT code's match a calculation with all the electrons."}, "notes": ["A Bader charge is not an oxidation state: in a salt it's usually smaller, and in an alloy it also counts how the atoms share the space.", "Our own script averages the atoms' charges, and gives any maximum of the density on a bond between two like atoms of a non-metal or metalloid to those atoms.", "Electrons between the atoms, as in an electride, count as an atom's unless the density has a maximum there."], "values": {"mean_charges_e": {"La": 1.26, "Ni": -0.6, "Ru": -0.96}, "mean_basin_volumes_Å3": {"La": 22.2, "Ni": 17.7, "Ru": 21.6}}, "structure": {"cell": {"a": 4.622, "b": 4.904, "c": 9.283}, "sites": [["La", "4i", 0, 0, 0.3098], ["Ni", "2b", 0, 0.5, 0.5], ["Ru", "4g", 0, 0.252, 0]], "relaxed_in": "r²SCAN", "starting_structure": "a calculated one from the Alexandria database"}, "ground_state": {"method": "r²SCAN", "program": "our DFT code", "energy_above_hull_meV_per_atom": 49, "magnetic_order": "none"}, "run_times": {"this_property": ["Our DFT code, r²SCAN single point with Bader charges (5 atoms, 864 k-points): 18 s on 4 vCPUs (AMD EPYC)."]}}